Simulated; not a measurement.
{"formula": "Sr2TlSi2", "space_group": "Cmmm", "property": "electric field gradients and quadrupole couplings", "method": {"name": "r²SCAN", "program": "dft", "known_error": "In our tests on 74 crystals, 83 quadrupole couplings of various elements lay typically 10% from the measured ones, and within 25% four times in five, though small ones can be far off."}, "notes": ["The gradients are for atoms at rest. Vzz is the tensor's principal value of largest size. A coupling is the size of eQVzz/h, for the isotope's tabulated quadrupole moment Q (Stone, IAEA, INDC(NDS)-0833, 2021).", "Spin–orbit coupling is left out, which can move the gradients at and beside Tl. In our tests it moved some heavy elements' by next to nothing, and Bi's in Bi₂Se₃ by over half.", "We haven't compared a gradient at Tl with measurement, so the known error doesn't cover it."], "caution": "Some of these results are doubtful; see the notes after them.", "values": {"sites": {"Sr": {"Vzz_1e21_V_per_m2": -2.07, "asymmetry": 0.64, "Vzz_axis": "along a", "isotope": "87Sr", "quadrupole_coupling_size_MHz": 15.3, "highest_NQR_line_MHz": 2.46}, "Tl": {"Vzz_1e21_V_per_m2": 20.1, "asymmetry": 0.63}, "Si": {"Vzz_1e21_V_per_m2": -1.77, "asymmetry": 0.18}}}, "structure": {"cell": {"a": 3.919, "b": 15.794, "c": 4.529}, "sites": [["Sr", "4i", 0, 0.1314, 0], ["Tl", "2c", 0.5, 0, 0.5], ["Si", "4j", 0, 0.2927, 0.5]], "relaxed_in": "r²SCAN", "starting_structure": "a calculated one, made by putting other elements into a structure from the Materials Project or the Crystallography Open Database and relaxing it with the learned potential PET-OMat"}, "ground_state": {"method": "r²SCAN", "program": "dft", "energy_above_hull_meV_per_atom": 15, "magnetic_order": "none"}, "notes_on_the_results": {"notes": ["At Tl and Si, a coarser mesh of k-points may change the gradient by up to a quarter, or by 0.04 × 10²¹ V/m² where it is small."]}, "run_times": {"this_property": ["r²SCAN single point with electric field gradients (5 atoms, 2,646 k-points): 16 s on 16 vCPUs (Intel Xeon).", "r²SCAN single point with electric field gradients (5 atoms, 1,280 k-points): 31 s on 4 vCPUs (Intel Xeon).", "Together these used 6.3 vCPU-minutes."]}}